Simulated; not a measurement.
{"formula": "Sr2ZnAsP", "space_group": "Cmc2_1", "property": "lattice thermal conductivity", "of": {"temperature_K": 600}, "method": {"name": "the phonons' Boltzmann equation with three-phonon, four-phonon and isotope scattering, and wave-like tunnelling between branches, on forces from r²SCAN+rVV10", "program": "The DFT code, phono3py 4.13 and FourPhonon 1.3, with our own scripts for the force constants", "known_error": "In our test of r²SCAN near 300 K on 7 crystals with such strongly damped phonons, it was typically a factor of 1.4 from the measured value, and mostly too low."}, "notes": ["The crystal is taken as perfectly ordered, and any mixing of its elements on one kind of site, as in a solid solution, would usually lower the conductivity, and greatly if their masses differ widely.", "The conductivity is a mean over directions, for the perfect lattice as it is at 0 K, whether or not that survives to this temperature.", "The force constants were fitted to the forces in 142 randomly displaced supercells, with Born charges found by perturbation theory with r²SCAN.", "The strongest bonds set the cubic forces' share, which says little of a loosely held atom.", "The carriers' medians are weighted by the heat that each mode carries, and that of the free path needn't be the product of the other two. These medians follow whichever modes still carry the heat, so more scattering can raise them.", "The carriers' speed along a direction is only its part that way, and the figures that name no direction are of the mean.", "Branches are counted from the lowest at each wavevector.", "The phonons' mesh has 810 wavevectors, and a listed mode's share of the heat is that of all its equivalent wavevectors together. The modes nearest Γ also stand for the longer waves that the mesh misses, so their shares, and those of the lowest frequencies, depend on the mesh. The four-phonon rates are sampled at random, so the lifetime and share of a mode that is scattered mostly that way can be far off.", "Tunnelling between branches is in the conductivity, and is left out of the shares of the heat and of the medians.", "An element's sites are numbered in the order in which the structure lists them.", "Wavevectors q are in the reciprocal axes of the conventional cell. After ≡ comes the shortest equivalent one."], "caution": "Some of these results are doubtful; see the notes after them.", "structure": {"cell": {"a": 4.242, "b": 16.143, "c": 7.559}, "sites": [["Sr", "4a", 0, 0.0352, 0], ["Sr", "4a", 0, 0.2102, 0.3392], ["Zn", "4a", 0, 0.4053, 0.1476], ["As", "4a", 0, 0.4357, 0.7963], ["P", "4a", 0, 0.1642, 0.723]], "relaxed_in": "r²SCAN+rVV10", "starting_structure": "a calculated one from the Open Quantum Materials Database"}, "values": {"conductivity_W_per_m_K": 0.91, "conductivity_by_axis_W_per_m_K": {"a": 1.3, "b": 0.53, "c": 0.88}, "isotopically_pure_conductivity_W_per_m_K": 0.91, "conductivity_in_100_nm_grains_W_per_m_K": 0.8, "conductivity_by_axis_within_one_100_nm_grain_W_per_m_K": {"a": 1.1, "b": 0.48, "c": 0.76}, "frequency_below_which_heat_is_carried_in_100_nm_grains_cm-1": {"50%": 49, "90%": 139}, "percent_of_heat_by_the_lowest_three_branches_in_100_nm_grains": 70, "lattice_thermal_diffusivity_mm2_per_s": 0.58, "isochoric_heat_capacity_MJ_per_m3_K": 1.58, "heat_carriers": {"median_free_path_nm": 11, "median_speed_km_per_s": 2.4, "median_lifetime_ps": 3.6, "percent_of_heat_capacity_that_carries_half_the_heat": 0.72}, "heat_carriers_along_the_best_direction": {"median_speed_km_per_s": 2.1, "median_lifetime_ps": 3.5, "percent_of_heat_capacity_that_carries_half_the_heat": 0.5}, "heat_carriers_along_the_worst_direction": {"median_speed_km_per_s": 1.9, "median_lifetime_ps": 3.6, "percent_of_heat_capacity_that_carries_half_the_heat": 0.19}, "frequency_below_which_heat_is_carried_cm-1": {"50%": 45, "90%": 129}, "percent_of_heat_by_frequency_cm-1": {"0 to 20": 12, "20 to 40": 32, "40 to 60": 24, "60 to 80": 8, "80 to 100": 6, "100 to 120": 5, "120 to 140": 4, "140 to 160": 3, "160 to 180": 3, "over 180": 3}, "percent_of_heat_by_branch": {"1": 19, "2": 29, "3": 26, "4": 1, "5": 1, "6": 2, "7 to 30": 20}, "modes_that_carry_the_most_heat": [{"branch": 3, "at": "q = (1/15, 0, 1/9)", "equivalent_wavevectors": 4, "frequency_cm-1": 34, "speed_km_per_s": 4.8, "lifetime_ps": 11, "percent_of_heat": 4.1}, {"branch": 3, "at": "q = (1/15, 0, 0)", "equivalent_wavevectors": 2, "frequency_cm-1": 26, "speed_km_per_s": 4.8, "lifetime_ps": 17, "percent_of_heat": 3.6}, {"branch": 3, "at": "q = (0, 0, 1/9)", "equivalent_wavevectors": 2, "frequency_cm-1": 20, "speed_km_per_s": 4.1, "lifetime_ps": 19, "percent_of_heat": 2.7}, {"branch": 2, "at": "q = (1/15, 0, 0)", "equivalent_wavevectors": 2, "frequency_cm-1": 16, "speed_km_per_s": 3.0, "lifetime_ps": 31, "percent_of_heat": 2.6}, {"branch": 2, "at": "q = (0, 0, 1/9)", "equivalent_wavevectors": 2, "frequency_cm-1": 15, "speed_km_per_s": 3.0, "lifetime_ps": 32, "percent_of_heat": 2.4}, {"branch": 1, "at": "q = (1/15, 0, 1/9)", "equivalent_wavevectors": 4, "frequency_cm-1": 18, "speed_km_per_s": 2.5, "lifetime_ps": 19, "percent_of_heat": 1.8}, {"branch": 3, "at": "q = (1/15, 1/3, 1/9)", "equivalent_wavevectors": 8, "frequency_cm-1": 45, "speed_km_per_s": 4.4, "lifetime_ps": 2.9, "percent_of_heat": 1.8}, {"branch": 3, "at": "q = (0, 1/3, 1/9)", "equivalent_wavevectors": 4, "frequency_cm-1": 36, "speed_km_per_s": 4.0, "lifetime_ps": 5.6, "percent_of_heat": 1.8}], "heat_capacity_weighted_anharmonic_linewidth_percent_of_frequency": 6.7, "cubic_forces_at_classical_thermal_displacements_percent_of_harmonic": 26, "four_phonon_percent_of_heat_carrying_phonons_scattering": 16, "tunnelling_percent_of_conductivity": 23}, "ground_state": {"method": "r²SCAN+rVV10", "program": "dft", "energy_above_hull_meV_per_atom": 0, "magnetic_order": "none"}, "notes_on_the_results": {"notes": ["The conductivity would be 18% higher without four-phonon scattering, and 1% lower in the relaxation-time approximation.", "Our own correction for the longest sound waves, which phono3py's mesh samples poorly, gives 10% of the conductivity.", "The grains' walls are taken to scatter every phonon. The conductivity in grains includes 0.21 W/(m K) of tunnelling, which was calculated again with the walls' scattering added to the modes' widths. The values by axis within one grain include tunnelling.", "Tunnelling isn't calculated again for the mean values without four-phonon scattering and with one isotope of each element, but is held at 0.21 W/(m K).", "By the fitted force constants, the lowest optical mode at Γ is 74 cm⁻¹, with 50% of its kinetic energy on Zn, 34% on Sr (30% on Sr2) and 14% on As; and the lowest mode of the waves that double the cell, at the zone-boundary point q = (1, 0, 0) ≡ (0, 1, 0), is 39 cm⁻¹, moving the atoms mostly along c, with 39% of its kinetic energy on Sr (31% on Sr1), 29% on As and 28% on Zn. Under 40 cm⁻¹ the fit can be off by tens of cm⁻¹, and can hide a weak instability. A mode can be low because its atoms are heavy, so these shares needn't show which atom is held most loosely.", "At 600 K its phonons are strongly damped. Heat then also shifts their frequencies, which is left out, and can change the value by a third or more.", "A separate calculation of its harmonic spectrum, by frozen waves, found no imaginary mode at its own wavevectors.", "The remaining notes are on the crystal's structure and ground state.", "At its size, the gap in r²SCAN+rVV10 is typically 20 to 40% too narrow, by our tests, and can be under half the real one."]}, "run_times": {"this_property": ["Drawing of randomly displaced supercells: 1 s on 4 vCPUs (AMD EPYC).", "r²SCAN+rVV10 single point, 144 runs: from 7 s (30 atoms, 8 k-points) to 24 s (50 atoms, 2×2×2 k-mesh) on 16 vCPUs (AMD EPYC), summing to 27 min.", "r²SCAN+rVV10 single point, 2 runs (40 atoms, 4 k-points): 19 s each on 4 vCPUs (AMD EPYC).", "r²SCAN DFPT permittivity and Born charges with their ground state (10 atoms, 80 k-points, 640-point k-mesh for the density and further k-points of its own for the field's response): 1.7 min on 16 vCPUs (AMD EPYC).", "phono3py and FourPhonon, phonon Boltzmann transport with three-phonon scattering and randomly sampled four-phonon processes, after a fit of force constants to given forces (10 atoms, 810 three-phonon q-points): 2.6 min on 16 vCPUs (AMD EPYC).", "Together these used 8.3 vCPU-hours."]}}